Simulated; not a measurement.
{"material": "amorphous Hf₀.₉Lu₀.₁O₁.₉₅ on Si", "family": "amorphous insulators on silicon, germanium and other cubic channels", "design": {"channel": "Si", "host": "Hf", "guest": "Lu", "share": 0.1, "nitrogen": 0}, "what": "one periodic stack of amorphous Hf₀.₉Lu₀.₁O₁.₉₅ and Si(001), with two interfaces", "formula": "Hf34Lu4O90Si88", "method": "A stack is periodic, with two abrupt interfaces on Si(001), and has no native oxide, interlayer, hydrogen or fixed charge. The insulator has just enough extra anions to take the electrons of the faces' cut bonds. The insulator was melted and quenched between the faces by the learned potential PET-MAD, with every mass set to 25 u, under restraints that keep the channel whole, its back bonds free of anions, the anions apart and the film unpolarised. Then r²SCAN relaxed it for up to about eight steps at one k-point, with the channel's inner planes held, and lined up the two sides by the potentials at their atoms. The insulator's edges are medians over 6 cells of the glass alone, which PET-MAD quenched and r²SCAN relaxed. They are from PBE0 with 1/ε∞ of exact exchange, in one snapshot of PET-MAD's zero-point and 300 K vibrations. The channel's edges are HSE06's at r²SCAN's lattice, with the valence edge raised as spin–orbit coupling raises r²SCAN's. The code is our DFT code, but for the channel's lattice and spin–orbit shift and the glass's ε∞, which are VASP's.", "check_against_measurements": {"summary": "This method failed its check, against internal photoemission from one group on 12 channels and photoemission from seven groups on silicon. Between channels, a change in the insulator's conduction edge over the channel's valence edge was 0.68 eV off (root mean square), where 0.5 was allowed and predicting no change gives 0.70. A change of insulator was 0.69 eV off for electrons, against 0.64, and 0.87 for holes, against 0.92. Without silica, both were about twice as far off as predicting no change. Against internal photoemission, the conduction edges of insulators other than silica lay 0.5 eV too low on silicon, on average, and 0.5 eV too high on germanium. Barriers for holes were 0.7 eV too high on average, and Al₂O₃'s and HfO₂'s on silicon 0.9 to 2.3 eV too high. Nine of the alloy channels weren't compared, SiGe among them. The channel's gap, which the barrier for electrons subtracts, is unchecked, as are the density, the permittivity and the bonds.", "properties": {}}, "caveats": ["The potential feels no long-range field, and it sets where the ions near the interface end up, and so the interface's dipole. Melting eight pairs again in r²SCAN moved their mean barriers by up to 0.7 eV, and the standard errors leave that out.", "A stack has a gap if r²SCAN gives it over 0.3 eV at its one k-point. The others are averaged in, and the mean is unsound if they are the majority.", "By our own rule, a cell is partly crystallised if its cations' strongest Bragg peak is over half a perfect crystal's. Glassy ones have 0.15 to 0.4 of it, and some lie between.", "The hybrid's gaps of these glasses can miss those of real films by about 2 eV either way. Silica's is 9.9 eV against a measured 8.9 (Afanas'ev and Stesmans, 2000)."], "against_photoemission": "This very pair wasn't compared. In the check's HfO₂ on Si, the insulator's conduction edge over the channel's valence edge is 0.65 eV below the median of 3 series of measurements (whose values span 0.1 eV), and the barrier for holes is 1.12 eV above the median of 6 series of measurements (whose values span 0.6 eV). In the check's Hf₀.₉Si₀.₁O₂ on Si, the insulator's conduction edge over the channel's valence edge is 0.25 eV below one group's measured value, and the barrier for holes is 0.63 eV above one group's measured value. This design may miss by another amount.", "this_stack": {"electron_barrier_ev": 1.275, "hole_barrier_ev": 3.792, "r2scan_gap_at_one_k_point_ev": 1.228}, "mean_of_all_stacks": {"electron_barrier_ev": 1.432, "hole_barrier_ev": 3.639, "percent_with_a_gap": 100.0}, "partly_crystallised": false, "strongest_bragg_peak_of_the_cations": 0.265, "mean_atom_of_the_channel_faces": {"bonds_to_insulator_anions": 2.0, "bonds_to_insulator_cations": 0.0, "bonds_along_the_face": 0.0, "share_with_under_four_bonds": 0.0}, "largest_force_left_ev_angstrom": 0.117, "quench_ps": 14.1, "structure_from_learned_potential": {"lattice_angstrom": [[10.88, 0.0, 0.0], [0.0, 10.88, 0.0], [0.0, 0.0, 30.18]], "sites_fractional": [["Si", 0.0227, 0.0214, 0.4496], ["Si", 0.2266, 0.2297, 0.4536], ["Si", 0.0316, 0.5161, 0.4514], ["Si", 0.2363, 0.7218, 0.4432], ["Si", 0.5181, 0.0096, 0.456], ["Si", 0.7271, 0.2212, 0.4511], ["Si", 0.5154, 0.5132, 0.4553], ["Si", 0.7356, 0.7154, 0.4537], ["Si", 0.1275, 0.3698, 0.4057], ["Si", 0.3739, 0.1199, 0.4101], ["Si", 0.127, 0.8753, 0.4048], ["Si", 0.379, 0.611, 0.4035], ["Si", 0.6223, 0.3709, 0.4086], ["Si", 0.8763, 0.1246, 0.406], ["Si", 0.6257, 0.8656, 0.4106], ["Si", 0.8764, 0.6139, 0.4072], ["Si", 0.9974, 0.251, 0.3606], ["Si", 0.2529, 0.0002, 0.361], ["Si", 0.9963, 0.7488, 0.3616], ["Si", 0.2494, 0.4931, 0.3595], ["Si", 0.4955, 0.2482, 0.3627], ["Si", 0.7487, 0.9949, 0.3627], ["Si", 0.5005, 0.7487, 0.3617], ["Si", 0.7479, 0.4946, 0.3617], ["Si", 0.125, 0.125, 0.3154], ["Si", 0.375, 0.375, 0.3154], ["Si", 0.125, 0.625, 0.3154], ["Si", 0.375, 0.875, 0.3154], ["Si", 0.625, 0.125, 0.3154], ["Si", 0.875, 0.375, 0.3154], ["Si", 0.625, 0.625, 0.3154], ["Si", 0.875, 0.875, 0.3154], ["Si", 0.0, 0.0, 0.2704], ["Si", 0.25, 0.25, 0.2704], ["Si", 0.0, 0.5, 0.2704], ["Si", 0.25, 0.75, 0.2704], ["Si", 0.5, 0.0, 0.2704], ["Si", 0.75, 0.25, 0.2704], ["Si", 0.5, 0.5, 0.2704], ["Si", 0.75, 0.75, 0.2704], ["Si", 0.125, 0.375, 0.2253], ["Si", 0.375, 0.125, 0.2253], ["Si", 0.125, 0.875, 0.2253], ["Si", 0.375, 0.625, 0.2253], ["Si", 0.625, 0.375, 0.2253], ["Si", 0.875, 0.125, 0.2253], ["Si", 0.625, 0.875, 0.2253], ["Si", 0.875, 0.625, 0.2253], ["Si", 0.0, 0.25, 0.1802], ["Si", 0.25, 0.0, 0.1802], ["Si", 0.0, 0.75, 0.1802], ["Si", 0.25, 0.5, 0.1802], ["Si", 0.5, 0.25, 0.1802], ["Si", 0.75, 0.0, 0.1802], ["Si", 0.5, 0.75, 0.1802], ["Si", 0.75, 0.5, 0.1802], ["Si", 0.125, 0.125, 0.1352], ["Si", 0.375, 0.375, 0.1352], ["Si", 0.125, 0.625, 0.1352], ["Si", 0.375, 0.875, 0.1352], ["Si", 0.625, 0.125, 0.1352], ["Si", 0.875, 0.375, 0.1352], ["Si", 0.625, 0.625, 0.1352], ["Si", 0.875, 0.875, 0.1352], ["Si", 0.0001, 0.0002, 0.0907], ["Si", 0.2501, 0.2517, 0.0897], ["Si", 0.9989, 0.502, 0.0876], ["Si", 0.2497, 0.752, 0.0885], ["Si", 0.499, 0.0019, 0.0881], ["Si", 0.7492, 0.2528, 0.0881], ["Si", 0.5013, 0.5002, 0.0916], ["Si", 0.7544, 0.7477, 0.0897], ["Si", 0.1291, 0.3793, 0.0436], ["Si", 0.3739, 0.1305, 0.0423], ["Si", 0.1259, 0.8822, 0.0435], ["Si", 0.3783, 0.6211, 0.0462], ["Si", 0.6272, 0.3877, 0.0434], ["Si", 0.8785, 0.1253, 0.0451], ["Si", 0.6334, 0.8765, 0.0457], ["Si", 0.8803, 0.6315, 0.0398], ["Si", 0.0176, 0.2373, 0.0007], ["Si", 0.2229, 0.0301, 0.997], ["Si", 0.9891, 0.7801, 0.9949], ["Si", 0.272, 0.4871, 0.9972], ["Si", 0.4794, 0.2844, 0.0012], ["Si", 0.7768, 0.9805, 0.9994], ["Si", 0.5214, 0.7324, 0.0049], ["Si", 0.7297, 0.5333, 0.9945], ["Hf", 0.9147, 0.6484, 0.8312], ["O", 0.8466, 0.6756, 0.7638], ["O", 0.9961, 0.4608, 0.4995], ["Hf", 0.3873, 0.3115, 0.7549], ["O", 0.0043, 0.2347, 0.6761], ["O", 0.2711, 0.7814, 0.8776], ["O", 0.469, 0.0413, 0.8979], ["O", 0.4779, 0.9721, 0.507], ["O", 0.7743, 0.7394, 0.8641], ["Lu", 0.5901, 0.5812, 0.5487], ["O", 0.5477, 0.7742, 0.8873], ["O", 0.2134, 0.0462, 0.6586], ["Hf", 0.6687, 0.6216, 0.8999], ["Hf", 0.1697, 0.005, 0.5929], ["Hf", 0.8919, 0.8368, 0.6462], ["Hf", 0.6493, 0.3715, 0.8344], ["O", 0.2422, 0.3171, 0.7096], ["O", 0.3036, 0.1252, 0.5705], ["O", 0.3206, 0.8738, 0.7416], ["Hf", 0.4111, 0.5608, 0.8222], ["Hf", 0.1617, 0.9115, 0.7033], ["O", 0.7179, 0.0384, 0.9553], ["Lu", 0.6255, 0.3818, 0.6649], ["O", 0.974, 0.8881, 0.708], ["O", 0.3404, 0.7101, 0.7949], ["O", 0.1747, 0.5651, 0.6864], ["O", 0.6206, 0.6216, 0.4718], ["O", 0.499, 0.1708, 0.7833], ["O", 0.8713, 0.327, 0.5893], ["O", 0.2568, 0.5226, 0.8551], ["O", 0.5259, 0.2177, 0.5436], ["O", 0.5939, 0.7096, 0.7905], ["O", 0.1247, 0.9823, 0.7674], ["Hf", 0.8088, 0.1132, 0.8221], ["O", 0.9703, 0.0801, 0.8437], ["O", 0.959, 0.9577, 0.4915], ["O", 0.0613, 0.4791, 0.6137], ["O", 0.0532, 0.28, 0.7732], ["O", 0.8067, 0.7475, 0.4997], ["Hf", 0.4552, 0.8069, 0.6411], ["O", 0.1245, 0.123, 0.4663], ["O", 0.9888, 0.666, 0.5706], ["O", 0.2436, 0.6292, 0.5786], ["O", 0.2676, 0.9715, 0.9508], ["O", 0.0527, 0.7394, 0.9485], ["O", 0.9691, 0.4444, 0.7101], ["O", 0.7628, 0.2523, 0.6825], ["Hf", 0.9947, 0.6189, 0.7282], ["O", 0.9508, 0.3052, 0.9606], ["Lu", 0.3622, 0.3241, 0.556], ["Hf", 0.1224, 0.6585, 0.6264], ["O", 0.8903, 0.1091, 0.7565], ["Hf", 0.1186, 0.3839, 0.6682], ["O", 0.7129, 0.1576, 0.6007], ["O", 0.4884, 0.6867, 0.6974], ["O", 0.8222, 0.0156, 0.6608], ["O", 0.7679, 0.2895, 0.7894], ["O", 0.5729, 0.4207, 0.5945], ["Hf", 0.4127, 0.1237, 0.8393], ["O", 0.4734, 0.4745, 0.5063], ["O", 0.7755, 0.9244, 0.7948], ["O", 0.7386, 0.8067, 0.6916], ["O", 0.4796, 0.9499, 0.8117], ["Hf", 0.1519, 0.6496, 0.9035], ["O", 0.0045, 0.5566, 0.8815], ["O", 0.4739, 0.316, 0.6967], ["Hf", 0.8912, 0.1754, 0.6274], ["O", 0.1193, 0.1343, 0.9845], ["O", 0.3741, 0.3819, 0.9841], ["Hf", 0.6941, 0.3046, 0.5589], ["Lu", 0.9115, 0.3802, 0.9001], ["Hf", 0.2114, 0.8436, 0.809], ["Hf", 0.6322, 0.0534, 0.6547], ["O", 0.3239, 0.7622, 0.4843], ["O", 0.4393, 0.797, 0.9675], ["O", 0.7615, 0.4982, 0.5489], ["O", 0.0141, 0.0916, 0.5907], ["O", 0.0798, 0.8539, 0.6334], ["O", 0.6854, 0.0237, 0.8602], ["O", 0.3409, 0.1245, 0.7284], ["Hf", 0.9407, 0.487, 0.5604], ["O", 0.5154, 0.4242, 0.7913], ["O", 0.7635, 0.2747, 0.4992], ["O", 0.5287, 0.2549, 0.8652], ["O", 0.951, 0.6676, 0.6645], ["O", 0.6288, 0.1103, 0.46], ["O", 0.258, 0.3211, 0.6234], ["Hf", 0.6656, 0.6725, 0.7306], ["O", 0.7771, 0.5026, 0.854], ["O", 0.2766, 0.7673, 0.6656], ["O", 0.2255, 0.5514, 0.9516], ["O", 0.6935, 0.5122, 0.7073], ["Hf", 0.3884, 0.8809, 0.9144], ["O", 0.1258, 0.6319, 0.4627], ["Hf", 0.944, 0.8226, 0.5353], ["O", 0.06, 0.3129, 0.8603], ["Hf", 0.3111, 0.7695, 0.5485], ["O", 0.765, 0.2474, 0.876], ["O", 0.8766, 0.8758, 0.9833], ["O", 0.5832, 0.9322, 0.6075], ["Hf", 0.8888, 0.2872, 0.7334], ["O", 0.2729, 0.2993, 0.4971], ["O", 0.6462, 0.038, 0.7241], ["Hf", 0.6309, 0.1417, 0.9115], ["Hf", 0.8148, 0.9568, 0.7324], ["O", 0.3484, 0.9059, 0.5937], ["O", 0.6225, 0.641, 0.9757], ["O", 0.0256, 0.5363, 0.7909], ["Hf", 0.3097, 0.6673, 0.7268], ["O", 0.4791, 0.9517, 0.6804], ["O", 0.4792, 0.7111, 0.5817], ["O", 0.1382, 0.7385, 0.7443], ["O", 0.7689, 0.5039, 0.9425], ["Hf", 0.1106, 0.1288, 0.8075], ["Hf", 0.4759, 0.0515, 0.5673], ["Hf", 0.334, 0.1961, 0.6644], ["O", 0.2504, 0.0172, 0.8382], ["Hf", 0.4665, 0.0044, 0.7459], ["O", 0.4907, 0.1576, 0.6312], ["Hf", 0.6333, 0.8531, 0.834], ["Hf", 0.1407, 0.4105, 0.8167], ["O", 0.3093, 0.4944, 0.7658], ["O", 0.1441, 0.8648, 0.5475], ["O", 0.8453, 0.8719, 0.5846], ["O", 0.5442, 0.5201, 0.8699], ["O", 0.2762, 0.2546, 0.8125], ["O", 0.5547, 0.2396, 0.9586], ["O", 0.0612, 0.7619, 0.8356]]}, "structure_after_r2scan": {"lattice_angstrom": [[10.88, 0.0, 0.0], [0.0, 10.88, 0.0], [0.0, 0.0, 30.18]], "sites_fractional": [["Si", 0.0207, 0.0253, 0.4497], ["Si", 0.2242, 0.2326, 0.4529], ["Si", 0.0273, 0.5192, 0.4509], ["Si", 0.233, 0.723, 0.443], ["Si", 0.5159, 0.0132, 0.4536], ["Si", 0.7241, 0.2229, 0.4507], ["Si", 0.5116, 0.5148, 0.4537], ["Si", 0.7304, 0.7179, 0.4522], ["Si", 0.1243, 0.3721, 0.4059], ["Si", 0.3715, 0.1232, 0.4095], ["Si", 0.1247, 0.8778, 0.4056], ["Si", 0.3754, 0.6133, 0.403], ["Si", 0.6204, 0.3719, 0.4083], ["Si", 0.8746, 0.127, 0.4061], ["Si", 0.6234, 0.868, 0.4096], ["Si", 0.8734, 0.6163, 0.4071], ["Si", 0.997, 0.2512, 0.3603], ["Si", 0.2519, 0.0003, 0.3609], ["Si", 0.9966, 0.7496, 0.3616], ["Si", 0.2479, 0.4928, 0.3591], ["Si", 0.495, 0.2484, 0.362], ["Si", 0.7487, 0.9962, 0.3622], ["Si", 0.4998, 0.7485, 0.3611], ["Si", 0.7473, 0.4949, 0.3612], ["Si", 0.125, 0.125, 0.3154], ["Si", 0.375, 0.375, 0.3154], ["Si", 0.125, 0.625, 0.3154], ["Si", 0.375, 0.875, 0.3154], ["Si", 0.625, 0.125, 0.3154], ["Si", 0.875, 0.375, 0.3154], ["Si", 0.625, 0.625, 0.3154], ["Si", 0.875, 0.875, 0.3154], ["Si", 0.0, 0.0, 0.2704], ["Si", 0.25, 0.25, 0.2704], ["Si", 0.0, 0.5, 0.2704], ["Si", 0.25, 0.75, 0.2704], ["Si", 0.5, 0.0, 0.2704], ["Si", 0.75, 0.25, 0.2704], ["Si", 0.5, 0.5, 0.2704], ["Si", 0.75, 0.75, 0.2704], ["Si", 0.125, 0.375, 0.2253], ["Si", 0.375, 0.125, 0.2253], ["Si", 0.125, 0.875, 0.2253], ["Si", 0.375, 0.625, 0.2253], ["Si", 0.625, 0.375, 0.2253], ["Si", 0.875, 0.125, 0.2253], ["Si", 0.625, 0.875, 0.2253], ["Si", 0.875, 0.625, 0.2253], ["Si", 0.0, 0.25, 0.1802], ["Si", 0.25, 0.0, 0.1802], ["Si", 0.0, 0.75, 0.1802], ["Si", 0.25, 0.5, 0.1802], ["Si", 0.5, 0.25, 0.1802], ["Si", 0.75, 0.0, 0.1802], ["Si", 0.5, 0.75, 0.1802], ["Si", 0.75, 0.5, 0.1802], ["Si", 0.125, 0.125, 0.1352], ["Si", 0.375, 0.375, 0.1352], ["Si", 0.125, 0.625, 0.1352], ["Si", 0.375, 0.875, 0.1352], ["Si", 0.625, 0.125, 0.1352], ["Si", 0.875, 0.375, 0.1352], ["Si", 0.625, 0.625, 0.1352], ["Si", 0.875, 0.875, 0.1352], ["Si", 0.9999, 0.9991, 0.0905], ["Si", 0.2499, 0.2523, 0.0899], ["Si", 0.9989, 0.5018, 0.0881], ["Si", 0.2494, 0.7518, 0.0886], ["Si", 0.499, 0.0018, 0.0886], ["Si", 0.7492, 0.2523, 0.0884], ["Si", 0.5014, 0.5003, 0.0915], ["Si", 0.7536, 0.7478, 0.0899], ["Si", 0.1284, 0.3803, 0.0438], ["Si", 0.3737, 0.1298, 0.0429], ["Si", 0.1251, 0.8793, 0.0428], ["Si", 0.3771, 0.6212, 0.0462], ["Si", 0.6271, 0.3864, 0.0432], ["Si", 0.8767, 0.1244, 0.0451], ["Si", 0.6321, 0.8764, 0.0458], ["Si", 0.8793, 0.6305, 0.0402], ["Si", 0.0173, 0.2366, 0.0023], ["Si", 0.2212, 0.0313, 0.9988], ["Si", 0.9865, 0.7767, 0.9948], ["Si", 0.2729, 0.4864, 0.9978], ["Si", 0.4778, 0.2836, 0.0022], ["Si", 0.7766, 0.9778, 0.0001], ["Si", 0.5198, 0.733, 0.0053], ["Si", 0.7286, 0.5336, 0.9954], ["Hf", 0.9094, 0.6449, 0.8303], ["O", 0.8349, 0.6699, 0.7652], ["O", 0.9901, 0.4663, 0.4998], ["Hf", 0.3843, 0.3219, 0.755], ["O", 0.0032, 0.2431, 0.6777], ["O", 0.2615, 0.7882, 0.8793], ["O", 0.4662, 0.0414, 0.8975], ["O", 0.4689, 0.9743, 0.5039], ["O", 0.7683, 0.7406, 0.8623], ["Lu", 0.5807, 0.5916, 0.5472], ["O", 0.541, 0.7738, 0.8865], ["O", 0.204, 0.0546, 0.6574], ["Hf", 0.6665, 0.6259, 0.9008], ["Hf", 0.1562, 0.0136, 0.5916], ["Hf", 0.8835, 0.8509, 0.6457], ["Hf", 0.6458, 0.3755, 0.8371], ["O", 0.2423, 0.3349, 0.7096], ["O", 0.2867, 0.1299, 0.5652], ["O", 0.3091, 0.8856, 0.7421], ["Hf", 0.421, 0.577, 0.8185], ["Hf", 0.1498, 0.9281, 0.7048], ["O", 0.7137, 0.034, 0.956], ["Lu", 0.6192, 0.3802, 0.6614], ["O", 0.9624, 0.9135, 0.7062], ["O", 0.3218, 0.7211, 0.7958], ["O", 0.1624, 0.5771, 0.6874], ["O", 0.6149, 0.6247, 0.4706], ["O", 0.4898, 0.175, 0.7833], ["O", 0.8677, 0.3294, 0.5864], ["O", 0.2655, 0.5308, 0.8532], ["O", 0.5217, 0.2196, 0.5423], ["O", 0.5743, 0.7013, 0.7916], ["O", 0.1148, 0.9956, 0.7691], ["Hf", 0.8014, 0.1155, 0.8224], ["O", 0.9607, 0.0781, 0.8431], ["O", 0.9524, 0.9654, 0.492], ["O", 0.0489, 0.4877, 0.6152], ["O", 0.0525, 0.2908, 0.7756], ["O", 0.7972, 0.7508, 0.4992], ["Hf", 0.4403, 0.8167, 0.6405], ["O", 0.1227, 0.1261, 0.4671], ["O", 0.9771, 0.6724, 0.5709], ["O", 0.231, 0.6353, 0.5794], ["O", 0.2669, 0.9738, 0.9523], ["O", 0.0441, 0.7286, 0.9476], ["O", 0.9612, 0.454, 0.7102], ["O", 0.7679, 0.2734, 0.6863], ["Hf", 0.9873, 0.6267, 0.728], ["O", 0.9501, 0.3036, 0.9616], ["Lu", 0.3589, 0.3295, 0.5552], ["Hf", 0.1097, 0.6684, 0.6265], ["O", 0.8787, 0.1182, 0.7574], ["Hf", 0.1132, 0.3947, 0.6688], ["O", 0.6932, 0.1956, 0.6097], ["O", 0.4788, 0.7074, 0.6988], ["O", 0.8028, 0.0276, 0.6582], ["O", 0.7673, 0.2994, 0.7921], ["O", 0.556, 0.4286, 0.5919], ["Hf", 0.408, 0.1302, 0.8399], ["O", 0.4706, 0.4771, 0.5053], ["O", 0.7549, 0.9274, 0.7904], ["O", 0.7307, 0.8148, 0.6931], ["O", 0.4755, 0.9547, 0.8106], ["Hf", 0.1539, 0.648, 0.9034], ["O", 0.0207, 0.5387, 0.8756], ["O", 0.4759, 0.3048, 0.697], ["Hf", 0.8808, 0.1917, 0.6309], ["O", 0.1191, 0.1354, 0.9851], ["O", 0.3731, 0.3805, 0.984], ["Hf", 0.6853, 0.316, 0.5572], ["Lu", 0.9079, 0.3758, 0.9017], ["Hf", 0.1965, 0.8526, 0.8098], ["Hf", 0.6118, 0.0639, 0.6517], ["O", 0.3186, 0.7609, 0.4852], ["O", 0.4383, 0.7962, 0.9672], ["O", 0.7526, 0.5056, 0.5507], ["O", 0.999, 0.0967, 0.595], ["O", 0.0695, 0.8624, 0.6329], ["O", 0.6838, 0.0198, 0.8612], ["O", 0.3248, 0.1337, 0.73], ["Hf", 0.9336, 0.493, 0.56], ["O", 0.5172, 0.4252, 0.7923], ["O", 0.7593, 0.2778, 0.4992], ["O", 0.5278, 0.2549, 0.8658], ["O", 0.9392, 0.6813, 0.6654], ["O", 0.6278, 0.1113, 0.4614], ["O", 0.2467, 0.3252, 0.6236], ["Hf", 0.6543, 0.6796, 0.7299], ["O", 0.7807, 0.5045, 0.8561], ["O", 0.2662, 0.7769, 0.665], ["O", 0.228, 0.5512, 0.9515], ["O", 0.6724, 0.5273, 0.7007], ["Hf", 0.3835, 0.8834, 0.9154], ["O", 0.1223, 0.634, 0.463], ["Hf", 0.9328, 0.8282, 0.5343], ["O", 0.059, 0.2992, 0.862], ["Hf", 0.2978, 0.7743, 0.5485], ["O", 0.7621, 0.2463, 0.8776], ["O", 0.8767, 0.8751, 0.9825], ["O", 0.5703, 0.9433, 0.6048], ["Hf", 0.889, 0.2982, 0.7369], ["O", 0.2707, 0.3058, 0.4959], ["O", 0.6299, 0.0524, 0.7207], ["Hf", 0.6278, 0.1384, 0.9129], ["Hf", 0.7984, 0.9741, 0.7297], ["O", 0.3344, 0.9132, 0.5928], ["O", 0.622, 0.6421, 0.9759], ["O", 0.0273, 0.5426, 0.7894], ["Hf", 0.3006, 0.6826, 0.727], ["O", 0.4592, 0.9658, 0.6785], ["O", 0.4668, 0.7172, 0.5823], ["O", 0.1247, 0.7542, 0.7434], ["O", 0.7696, 0.5049, 0.943], ["Hf", 0.1059, 0.1417, 0.8117], ["Hf", 0.4575, 0.0555, 0.5632], ["Hf", 0.3232, 0.2027, 0.6654], ["O", 0.2446, 0.0271, 0.8394], ["Hf", 0.4539, 0.0136, 0.7451], ["O", 0.4668, 0.1624, 0.6263], ["Hf", 0.6251, 0.8562, 0.834], ["Hf", 0.1333, 0.4213, 0.824], ["O", 0.3301, 0.5144, 0.7605], ["O", 0.1318, 0.8695, 0.5474], ["O", 0.8355, 0.8789, 0.5839], ["O", 0.5461, 0.5241, 0.8695], ["O", 0.2745, 0.2697, 0.8139], ["O", 0.5509, 0.2366, 0.9591], ["O", 0.0495, 0.7647, 0.8363]]}, "definitions": "The barrier for holes is the channel's valence edge less the insulator's, and that for electrons is the insulator's conduction edge less the channel's. By our own rule, the glass's valence edge passes over one filled level for every 20 anions, which in oxides usually puts it 0.2 to 0.7 eV under the highest, and with nitrogen can put it further. Its conduction edge passes over up to as many empty levels that are spread over fewer than ten atoms.", "run_times": ["r²SCAN and HSE06 on the channel's crystal in our DFT code (8 atoms): 26 s on 16 vCPUs (Intel Xeon).", "melt, quench and vibrations of the glass with PET-MAD, 6 runs (106 atoms): 2,102 to 2,278 s each on 4 vCPUs (AMD EPYC).", "r²SCAN relaxation of the glass in our DFT code, 6 runs (106 atoms): 373 to 878 s each on 16 vCPUs (AMD EPYC, Intel Xeon).", "levels of the glass in our DFT code, once with HSE06 and twice with dielectric-dependent PBE0, 6 runs (106 atoms): 499 to 894 s each on 16 vCPUs (AMD EPYC, Intel Xeon).", "melt and quench of the insulator on the channel with PET-MAD, 10 runs (216 atoms): 891 to 3,690 s each on 16 vCPUs (AMD EPYC).", "r²SCAN relaxation of the stack in our DFT code, 10 runs (216 atoms): 220 to 406 s each on 16 vCPUs (Intel Xeon)."]}